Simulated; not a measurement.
{"formula": "SrMgRuGa2", "space_group": "P4/mmm", "property": "relaxed structure and formation energy", "method": {"name": "r²SCAN", "program": "dft", "known_error": "On alloys and other crystals with few anions or none in our tests, it missed measured formation enthalpies by 0.05 eV per atom and volumes by 1.5% on average. Its competing phases and elements may have used any of our builds. Put on one zero, their energies agreed within 0.13 meV per atom in nine of ten, but about one magnetic run in fifty ended in another state."}, "notes": ["A learned potential took the relaxation's first steps, and DFT finished it. No distortion of lower symmetry was looked for, except any that an order of spins or orbitals brings, so the crystal may be unstable against one.", "The hull is built from a list of measured and predicted phases of these elements, in the same method. Most of those were relaxed by a learned potential and then loosely by DFT, which in a few left the potential's cell as it was.", "In our tests the cohesive energies of 22 transition metals missed by 0.4 eV per atom on average, and a compound carries its elements' errors in proportion.", "The states at the Fermi level are averaged over about 0.1 eV.", "Our list of phases has no other structure of this formula, so none was compared."], "values": {"formation_energy_eV_per_atom": -0.377, "energy_above_hull_meV_per_atom": 30, "cohesive_energy_eV_per_atom": 3.47, "band_gap_eV": 0.0, "states_at_fermi_level_per_eV_per_atom": 0.28, "unenhanced_sommerfeld_coefficient_mJ_per_K2_per_mol_of_atoms": 0.65, "density_g_per_cm3": 5.13, "volume_Å3_per_atom": 22.84, "magnetic_order": "none", "dimensions_of_bonding": 3, "is_polar": false, "nearest_neighbours_Å": {"Ru–Ga": 2.41, "Mg–Ru": 2.47, "Sr–Mg": 3.4}, "neighbours": {"Sr": "4 Mg at 3.40 Å and 8 Ga at 3.44 Å [cuboctahedron]", "Mg": "2 Ru at 2.47 Å (180° apart) and 4 Sr at 3.40 Å", "Ru": "4 Ga at 2.41 Å and 2 Mg at 2.47 Å", "Ga": "2 Ru at 2.41 Å (180° apart), 4 Ga at 3.40 Å, 4 Sr at 3.44 Å and 4 Mg at 3.44 Å"}, "lowest_mixture_of_other_formulas": [{"formula": "SrGa2", "space_group": "P6/mmm", "share_of_atoms": 0.6, "formation_energy_eV_per_atom": -0.602, "structure_is_from": "the Materials Project"}, {"formula": "Mg3Ru2", "space_group": "P4_132", "share_of_atoms": 0.333, "formation_energy_eV_per_atom": -0.138, "structure_is_from": "the Materials Project"}, {"formula": "Ru", "share_of_atoms": 0.067}], "energy_above_that_mixture_meV_per_atom": 30}, "structure": {"cell": {"a": 4.812, "c": 4.931}, "sites": [["Sr", "1a", 0, 0, 0], ["Mg", "1c", 0.5, 0.5, 0], ["Ru", "1d", 0.5, 0.5, 0.5], ["Ga", "2e", 0, 0.5, 0.5]], "relaxed_in": "r²SCAN", "before_relaxation": {"source": "a calculated one from the Alexandria database", "space_group": "P4/mmm", "cell": {"a": 4.848, "c": 4.975}, "sites": [["Sr", "1a", 0, 0, 0], ["Mg", "1c", 0.5, 0.5, 0], ["Ru", "1d", 0.5, 0.5, 0.5], ["Ga", "2e", 0, 0.5, 0.5]]}}, "notes_on_the_results": {"notes": ["The formation energy is relative to fcc Sr (ferromagnetic in r²SCAN, unlike the real metal; the moments lower that metal by about 8 meV per Sr atom), hcp Mg, hcp Ru and α-Ga.", "No lower state came from starting with parallel or opposed spins.", "Its electrons could fill whole bands, but these overlap the next by at least 0.96 eV."]}, "run_times": {"relaxation_and_ground_state": ["The learned potential PET-MAD, first guess at the structure, which DFT may not use (5 atoms): 10 s on 4 vCPUs (Intel Xeon).", "r²SCAN single point, 10 runs: from 6 s (5 atoms, 250 k-points, light settings) to 14 s (10 atoms, 144 k-points, spin-polarised, light settings) on 4 vCPUs (AMD EPYC), summing to 95 s.", "r²SCAN relaxation, 2 runs (5 atoms, 4 steps): 12 s (320 k-points) and 14 s (700 k-points) on 4 vCPUs (AMD EPYC).", "r²SCAN single point with band energies (5 atoms, 392 k-points, bands at 193 k-points): 10 s on 4 vCPUs (AMD EPYC).", "Together these used 9.4 vCPU-minutes."]}}